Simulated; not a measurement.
{"formula": "NaYbP2S6", "space_group": "P-1", "property": "Bader charges", "method": {"name": "r²SCAN, with Bader's analysis of the density", "program": "our DFT code", "known_error": "In our tests on over 100 crystals, our DFT code's and VASP's mean charges of an element differed by 0.01 e in the median, and by about 0.3 e at most, in perchlorates, where our DFT code's match a calculation with all the electrons."}, "notes": ["Sites are numbered by element in the order of the structure's list, and are given only where an element's atoms differ by 0.05 e or more.", "A Bader charge is not an oxidation state: in a salt it's usually smaller, and in an alloy it also counts how the atoms share the space.", "Our own script averages the atoms' charges, and gives any maximum of the density on a bond between two like atoms of a non-metal or metalloid to those atoms.", "Electrons between the atoms, as in an electride, count as an atom's unless the density has a maximum there.", "The values leave out spin–orbit coupling.", "The remaining notes are on the crystal's structure and ground state.", "r²SCAN binds trivalent Yb too weakly, by about 0.6 eV for each Yb atom beyond its usual error, and divalent YbCl₂ by 0.4, in our tests against measurement. It also puts Yb's filled 4f levels too high, which narrows the gap of a compound of divalent Yb or closes it.", "r²SCAN can give a metal moments that are too large, or that the real one lacks, and can choose the wrong order."], "caution": "The crystal's structure or ground state is in some doubt; see the notes after the results.", "values": {"mean_charges_e": {"Na": 0.89, "Yb": 1.87, "P": 1.39, "S": -0.92}, "charges_of_unlike_sites_e": {"P1": 1.43, "P2": 1.34}, "mean_basin_volumes_Å3": {"Na": 10.3, "Yb": 15.0, "P": 10.6, "S": 29.9}}, "structure": {"cell": {"a": 6.935, "b": 7.127, "c": 9.165, "alpha": 86.99, "beta": 87.95, "gamma": 88.47}, "sites": [["Na", "2i", 0.0333, 0.1053, 0.2174], ["Yb", "2i", 0.4785, 0.6182, 0.2474], ["P", "2i", 0.1501, 0.5366, 0.5281], ["P", "2i", 0.4343, 0.8907, 0.9355], ["S", "2i", 0.1497, 0.533, 0.7482], ["S", "2i", 0.2062, 0.7958, 0.0605], ["S", "2i", 0.2012, 0.7886, 0.427], ["S", "2i", 0.33, 0.3355, 0.4476], ["S", "2i", 0.3572, 0.3161, 0.0636], ["S", "2i", 0.3686, 0.0192, 0.7426]], "relaxed_in": "r²SCAN", "starting_structure": "a measured one from the Crystallography Open Database"}, "ground_state": {"method": "r²SCAN", "program": "our DFT code", "energy_above_hull_meV_per_atom": 0, "magnetic_order": "ferromagnetic", "kind_of_order_is_decided_in_this_method": false}, "notes_on_the_results": {"notes": ["The remaining notes are on the crystal's structure and ground state.", "Learned potentials relaxed some other structures of this formula and put them higher, and DFT didn't calculate them, so one may still be lower.", "The magnetic order is undecided, since the lowest states are too close to rank with confidence.", "With an open 4f shell on Yb, the crystal may really have a gap: in our tests r²SCAN left none in NaYbS₂, to which HSE06 gave 2.2 eV."]}, "run_times": {"this_property": ["Our DFT code, r²SCAN single point with Bader charges (20 atoms, 216 k-points, spin-polarised): 9.1 min on 32 vCPUs (AMD EPYC)."]}}